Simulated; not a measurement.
{"material": "amorphous Zn₅₂Ge₂₈W₂₀ oxide", "nominal_atomic_percent": {"Ge": 10.45, "O": 62.69, "W": 7.46, "Zn": 19.4}, "how_its_cells_were_made": "The learned potential PET-MAD-S 1.6 cooled 6 melts of about 100 atoms (starting temperature 3000 to 3400 K) at 65 to 76 K/ps, with its pressure corrected to DFT's, to 45% of their starting temperature, and then to 300 K in a few ps. VASP, in r²SCAN+rVV10 without spin, then relaxed each glass's atoms and volume at 0 K. Springs kept the hot anions from pairing. So fast a quench leaves more disorder than a real glass has, and the composition may really crystallise or unmix.", "cells": 6, "density": {"method": "The volume that VASP's r²SCAN+rVV10 gave after the learned potential's quench.", "known_error": "It was 4% from the measured density (root mean square) in 45 oxide glasses and dense films.", "g_per_cm3": 5.58}, "thermal_conductivity": {"method": "Calculated by the harmonic theory of Allen and Feldman, in r²SCAN+rVV10 without spin, by our plane-wave PAW DFT code. That relaxed each cell's atoms again at its volume, to 0.003 eV/Å, and found its force constants by perturbation theory, at 500 eV and Γ. They were interpolated to 4×4×4 wavevectors, with the long-ranged forces of the Born charges. A mode's diffusivity sums its couplings to the others by the heat flux, and we gave that sum's delta function a Gaussian's standard deviation of 0.97 to 1 meV, which is four spacings of the lower half of the modes. The modes have Bose–Einstein statistics, and the structure is frozen at every temperature. Anharmonicity, the long free paths of sound waves, any electrons' heat and a film's interfaces are left out.", "known_error": "It usually reads low, and it failed its check on films. For about 55 bulk oxide glasses at room temperature, it gave a median 0.8 of the measured value, and 0.65 to 1.1 for eight in ten. About a quarter of those were measured as diffusivities, which we multiplied by our own heat capacities. For 19 oxide and nitride films the median was 0.8 too, but that range was 0.5 to 1.6, and it predicted the changes between one laboratory's films no better than assuming none. In–Zn and In–Ga–Zn oxides read 0.45 to 0.75, and no oxide of Hf or Zr could be checked. Other temperatures are nearly unchecked, and the cold values can be much lower still, as Si₃N₄'s was at 100 K.", "numerical_tests": "In tests on three to fourteen oxide cells each, other k-points, a higher cutoff or HSE06 moved the value at 300 K by under 2%. Twice the atoms moved Al₂O₃'s by 2%, and SiO₂'s by −1 ± 8%. VASP's force constants, with our own sum, agreed within 3% in two cells.", "cautions": ["Some of these results are doubtful; see the notes after them."], "at_300_k_w_per_m_k": 0.62, "its_standard_error_over_the_cells": 0.02, "by_cell_at_300_k_w_per_m_k": {"1": 0.629, "2": 0.561, "3": 0.62, "4": 0.598, "5": 0.717, "6": 0.596}, "thermal_diffusivity_at_300_k_mm2_per_s": 0.262, "by_temperature_w_per_m_k": {"100 K": 0.381, "150 K": 0.482, "200 K": 0.545, "250 K": 0.589, "300 K": 0.62, "400 K": 0.661, "500 K": 0.685, "600 K": 0.7}, "notes_on_the_results": {"cautions": ["In cell 6, some interpolated modes away from Γ are imaginary, and are left out."]}}, "minimum_thermal_conductivity": {"method": "Cahill and Pohl's formula, for comparison, with the speeds of sound from Voigt's averages of VASP's r²SCAN+rVV10 elastic constants. For those a learned potential proposed how the ions follow a strain.", "known_error": "For about 75 oxides and nitrides, the value at 300 K was a median 1.0 times the measured one, and 0.7 to 1.6 for eight in ten. Such cells' Young's moduli average about a fifth under the measured ones, so the speeds are probably a tenth low.", "longitudinal_and_transverse_speeds_km_per_s": [4.01, 2.12], "at_300_k_w_per_m_k": 0.77, "at_high_temperature_w_per_m_k": 0.83}, "thermodynamics": {"method": "Our harmonic sums over the same r²SCAN+rVV10 modes of our DFT code, at constant volume.", "known_error": "They weren't checked against measurements. They leave out anharmonicity, expansion, the glass transition and the configurational entropy.", "heat_capacity_j_per_g_k": {"100 K": 0.2, "150 K": 0.281, "200 K": 0.342, "250 K": 0.388, "300 K": 0.423, "400 K": 0.471, "500 K": 0.499, "600 K": 0.517}, "vibrational_entropy_at_300_k_j_per_k_and_mole_of_atoms": 21.7, "zero_point_energy_mev_per_atom": 69.7}, "vibrations": {"method": "Our sums over the same harmonic r²SCAN+rVV10 modes and Allen–Feldman diffusivities of our DFT code, with the cells pooled. A participation ratio is 1 where all atoms share a mode's energy equally.", "known_error": "They weren't checked against measurements. In four cells of various glasses, VASP's wavenumbers agreed within about 5 cm⁻¹ (root mean square). So small a cell describes the lowest band poorly, and overstates a localised mode's participation ratio.", "columns": ["per cent of the modes", "their mean diffusivity in mm²/s", "per cent of the conductivity at 300 K", "their mean participation ratio at Γ", "per cent of the infrared intensity at Γ, by the Born charges of every cell"], "by_wavenumber_per_cm": {"0 to 100": [12.8, 0.45, 29.2, 0.28, 1.3], "100 to 200": [20.1, 0.327, 32.2, 0.38, 5.5], "200 to 300": [16.4, 0.244, 18.3, 0.4, 9.3], "300 to 400": [13.0, 0.171, 9.1, 0.31, 10.4], "400 to 500": [9.0, 0.115, 3.6, 0.17, 10.3], "500 to 600": [7.4, 0.116, 2.6, 0.12, 12.7], "600 to 700": [3.6, 0.082, 0.7, 0.06, 10.2], "700 to 800": [7.5, 0.162, 2.3, 0.13, 22.6], "800 to 900": [6.5, 0.177, 1.7, 0.12, 13.4], "900 to 1000": [3.2, 0.067, 0.3, 0.05, 4.0], "1000 to 1100": [0.5, 0.015, 0.0, 0.03, 0.4]}}, "dielectric_response": {"method": "Perturbation theory in r²SCAN+rVV10 by our DFT code, on a shifted 2×2×2 mesh, with the ions' part from the harmonic modes at Γ. One soft mode can dominate that part in a cell, so these are medians over every cell.", "known_error": "These weren't themselves checked against measurements. In 356 oxide cells both constants were a median 2% above those of a method in VASP, whose static constant erred by about 25% against measured oxides. That one was 1.6 to 1.8 times too high for five of nine films with much La or Zr, and only 0.4 to 0.6 of the four highest measured constants, those of Nb₂O₅, SrTa₂O₆, LaLuO₃ and a bismuth borate.", "electronic_dielectric_constant": 3.59, "static_dielectric_constant": 11.6, "mean_born_charges_e": {"Ge": 3.51, "O": -1.88, "W": 5.08, "Zn": 2.25}}, "run_times": ["r²SCAN+rVV10 relaxation, perturbation theory with a field and Allen–Feldman sums in our DFT code, 6 runs (99 to 102 atoms): 535 to 1,045 s each on 16 vCPUs (AMD EPYC)."]}